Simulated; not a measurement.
{"material": "amorphous SiO₂/largely crystalline HfO₂ with an oxide layer of 50% Mg and 50% Tm, at 3.6×10¹⁴ cations/cm²", "family": "thinner and thicker dipole layers between amorphous silica and largely crystalline hafnia", "design": {"dopant": "Mg", "codopant": "Tm", "share": 50, "cations": 4}, "added_cations_1e14_per_cm2": {"Mg": 1.81, "Tm": 1.81}, "method": "Learned potentials made this structure. NEP89 quenched the two films, and PET-MAD relaxed them, and then, with every mass set to 25 u, melted the middle of the stack at 5000 K, held it at 3200 K for 4.5 ps, cooled it to 1400 K in 9 ps and then to 100 K, and relaxed it. r²SCAN in our DFT code at 500 eV (PAW, Γ point, dipole correction) then relaxed it for up to 12 steps, towards 0.12 eV/Å. Atoms tagged 0 stayed where the potentials put them, and those tagged 2 moved as one body. The undoped stacks' and crystalline oxides' values were calculated beforehand in our DFT code, with the same PAW files. A threshold shift is the vacuum step of a blank, which is the same stack with a layer of HfO₂, less this stack's. The learned potential is poor for open 4f shells, so it melted Lu in place of Tm, and only the DFT relaxation tells the two apart. There Tm is trivalent, with its 4f electrons held in the core, so their levels are left out of the gap. The blank's layer has as many cations as this one. What HSE06 adds to the blank is taken from a blank with eight. No cell was tested for whether bonds still join the silica to the hafnia.", "check_against_measurements": "At this dose the method failed its check. With La, Al and Y, mean shifts from the blank were 0.165 V off, where predicting no shift gives 0.166, though the three came out in the measured order. From the stack with no layer, which wasn't the check's zero, they were 0.05 V off. The measured values were interpolated or scaled from other doses, and the other elements and quantities are unchecked at this one. Measured with Mg alone, in other stacks: −0.2 V (Ritzenthaler et al., ICICDT 2015) and −0.5 V (Sato et al., VLSI Symposium 2008), both at unknown doses. No measured shift was compared for Tm.", "limits": "There is no silicon channel, gate metal or fixed charge, and the layer was put at the interface by hand. The potentials have no explicit long-range electrostatics. PET-MAD's energies favour large dipoles more than r²SCAN's do, so it probably exaggerates differences between layers. The slab's free faces can set its gap. The melt's height is fixed by an assumed volume for each oxide, which the added thickness mostly repeats.", "note": "This is one small glass. Its step scatters from glass to glass by 0.6 to 1.2 V, depending on the layer, so only the mean of many is a prediction. A state's shares are as our DFT code divides it among the atoms, and another division would give other shares.", "caution": "Some of these results are doubtful; see the notes after them.", "zero_of_the_shifts": "The blank only adds HfO₂ to HfO₂, which should shift nothing, yet its vacuum step lies 0.21 ± 0.05 V from that of the stack with no layer, for an unknown cause. So the zero of these shifts is unsure by about that much, and those from the blank were mostly more negative than the measured ones.", "threshold_shift_of_all_cells_V": {"mean": -0.26, "standard_error": 0.084, "cells": 127, "mean_from_the_stack_with_no_layer": -0.047}, "r2SCAN": {"vacuum_step_hafnia_less_silica_eV": 0.066, "slab_gap_eV": 3.778, "highest_filled_state_shares": {"Si": 0.0, "O": 0.96, "Hf": 0.04, "Tm": 0.0, "Mg": 0.0}, "lowest_empty_state_shares": {"Si": 0.13, "O": 0.57, "Hf": 0.24, "Tm": 0.01, "Mg": 0.05}, "threshold_shift_V": -1.247, "largest_force_left_eV_per_angstrom": 0.054, "dopants": {"Mg": {"effective_coordination_number": 3.52, "oxygen_bond_angstrom": 1.976, "share_of_its_oxygens_on_Si": 0.75, "share_of_its_oxygens_on_Hf": 0.5}, "Tm": {"effective_coordination_number": 3.82, "oxygen_bond_angstrom": 2.173, "share_of_its_oxygens_on_Si": 0.5, "share_of_its_oxygens_on_Hf": 0.75}}, "Si_O_Si_bridges": 37, "oxygens_on_one_Si": 22, "O_O_bonds": 0}, "structure_from_the_learned_potentials": {"cell_angstrom": [10.5, 10.5, 28.0], "elements": "Si Si O O O Si O Si Si O O Si O O Si O O O O O O Si O O Si Si Si Si O O O Si O O O O Si O Si O O O O O Si O O O Si O O Si O Si O O Si O O O Si O Si O O O O O Si O Si O O O O Hf O Hf O Hf O O Hf O Hf Hf O O Hf O O O Hf O Hf O Hf O O O Hf O Hf O Hf Hf O Hf O O O O O O O O O O O O Hf O O O O Hf Hf O O Hf O O O Hf Hf Hf O Hf O O Hf O O O O O Tm Mg O Mg Tm O O", "tags": "011011000100011110110110101111011001110111111100100100111010000011000100212111112222122221121212211111221112212111212121221212121222212221112211111111111", "positions_angstrom": [[5.265, 9.789, 6.407], [7.574, 5.751, 9.477], [0.857, 7.134, 17.885], [4.364, 3.748, 6.812], [8.633, 5.13, 10.606], [0.161, 7.687, 11.026], [2.082, 4.79, 7.462], [4.171, 7.804, 8.42], [0.012, 1.104, 7.134], [2.07, 1.707, 12.338], [4.382, 6.175, 8.14], [0.307, 8.926, 6.142], [2.952, 1.602, 7.617], [2.766, 9.744, 16.564], [7.15, 9.653, 12.984], [7.311, 3.525, 17.464], [6.548, 7.178, 17.789], [5.263, 8.869, 7.784], [0.5, 3.774, 11.532], [6.285, 9.812, 11.651], [6.665, 4.502, 8.932], [3.106, 8.323, 11.185], [1.795, 2.928, 9.345], [0.81, 10.486, 6.246], [1.347, 10.154, 15.898], [8.231, 9.89, 6.379], [9.477, 0.651, 11.952], [5.114, 9.837, 14.922], [2.974, 9.627, 12.169], [9.061, 4.35, 19.116], [0.596, 0.721, 8.632], [8.689, 5.465, 15.694], [1.426, 3.432, 13.978], [3.448, 6.298, 5.771], [4.139, 8.991, 5.481], [10.21, 7.966, 12.506], [2.001, 0.283, 11.57], [4.167, 4.488, 10.296], [2.056, 1.378, 8.95], [1.627, 8.232, 10.569], [9.506, 8.108, 9.953], [8.738, 10.134, 13.041], [6.658, 6.805, 10.312], [0.816, 4.945, 16.431], [10.209, 4.798, 10.511], [4.943, 8.293, 14.327], [1.498, 8.148, 5.351], [10.365, 4.466, 8.939], [0.799, 2.684, 12.713], [6.758, 9.815, 5.72], [2.825, 8.132, 7.562], [5.444, 3.724, 9.773], [8.307, 6.558, 8.232], [2.994, 7.885, 5.954], [4.108, 8.39, 9.912], [2.724, 0.538, 10.125], [5.697, 3.646, 12.702], [8.932, 0.849, 6.771], [7.391, 8.026, 13.185], [9.318, 9.075, 5.453], [3.603, 5.219, 7.032], [0.397, 2.699, 7.023], [4.455, 2.186, 7.418], [5.073, 0.924, 6.581], [6.03, 2.956, 11.168], [0.598, 6.09, 10.896], [5.297, 2.321, 8.817], [10.45, 8.149, 7.561], [1.056, 3.74, 8.132], [3.828, 7.076, 11.93], [9.045, 8.014, 8.39], [8.076, 9.159, 7.812], [2.115, 5.657, 22.589], [7.634, 0.741, 17.509], [9.11, 5.657, 22.586], [9.45, 8.332, 14.348], [0.837, 8.818, 15.008], [7.356, 9.303, 17.687], [8.922, 5.869, 17.259], [3.391, 2.433, 14.795], [9.104, 2.848, 22.645], [2.109, 0.407, 22.595], [0.362, 1.699, 22.223], [0.365, 0.445, 20.639], [0.402, 3.022, 15.873], [9.117, 9.536, 21.126], [9.115, 0.408, 22.597], [0.361, 3.171, 20.837], [3.862, 6.947, 22.221], [9.939, 1.88, 12.939], [8.971, 9.135, 18.966], [5.612, 8.097, 22.648], [7.251, 5.384, 18.487], [5.608, 0.406, 22.582], [5.603, 7.124, 15.982], [7.37, 0.44, 20.639], [2.113, 4.284, 21.118], [7.01, 5.619, 15.523], [2.388, 2.998, 16.451], [8.174, 8.682, 15.924], [5.904, 7.135, 12.072], [5.658, 9.584, 18.978], [9.108, 4.282, 21.119], [7.348, 5.693, 20.639], [3.848, 3.58, 17.848], [3.935, 10.275, 18.242], [3.928, 6.346, 16.388], [5.605, 4.287, 21.122], [2.115, 2.849, 22.646], [0.204, 10.177, 17.056], [2.112, 8.099, 22.647], [0.407, 10.482, 11.475], [2.21, 9.561, 19.067], [2.11, 4.342, 18.86], [7.367, 8.417, 20.836], [9.037, 3.913, 15.335], [5.608, 5.655, 22.6], [10.092, 2.478, 17.58], [3.85, 0.438, 20.634], [9.567, 6.441, 14.755], [5.613, 9.528, 21.118], [5.605, 2.847, 22.646], [1.298, 1.101, 15.151], [3.864, 8.414, 20.828], [4.772, 3.33, 15.968], [3.857, 1.698, 22.215], [0.352, 5.248, 18.355], [3.86, 3.161, 20.821], [5.458, 4.498, 18.885], [7.362, 6.946, 22.223], [0.365, 8.417, 20.826], [0.367, 5.694, 20.634], [7.355, 3.167, 20.827], [0.407, 8.925, 18.514], [0.365, 6.951, 22.217], [2.114, 9.535, 21.12], [3.867, 5.69, 20.637], [8.366, 2.247, 18.444], [4.089, 1.695, 18.183], [4.079, 3.521, 13.087], [7.358, 1.701, 22.217], [9.118, 8.097, 22.649], [8.481, 1.051, 10.814], [5.902, 5.287, 12.604], [6.597, 2.903, 13.736], [6.508, 10.373, 14.264], [1.926, 6.69, 15.618], [6.751, 3.464, 15.551], [5.397, 9.393, 16.503], [6.6, 1.036, 10.722], [2.802, 5.088, 12.133], [2.232, 6.043, 13.777], [4.117, 0.586, 14.703]]}, "structure_after_r2SCAN": {"cell_angstrom": [10.5, 10.5, 28.0], "elements": "Si Si O O O Si O Si Si O O Si O O Si O O O O O O Si O O Si Si Si Si O O O Si O O O O Si O Si O O O O O Si O O O Si O O Si O Si O O Si O O O Si O Si O O O O O Si O Si O O O O Hf O Hf O Hf O O Hf O Hf Hf O O Hf O O O Hf O Hf O Hf O O O Hf O Hf O Hf Hf O Hf O O O O O O O O O O O O Hf O O O O Hf Hf O O Hf O O O Hf Hf Hf O Hf O O Hf O O O O O Tm Mg O Mg Tm O O", "tags": "011011000100011110110110101111011001110111111100100100111010000011000100212111112222122221121212211111221112212111212121221212121222212221112211111111111", "positions_angstrom": [[5.265, 9.789, 6.407], [7.555, 5.764, 9.49], [0.817, 6.84, 17.844], [4.364, 3.748, 6.812], [8.619, 5.121, 10.603], [0.162, 7.63, 11.005], [2.082, 4.79, 7.462], [4.171, 7.804, 8.42], [0.012, 1.104, 7.134], [2.075, 1.664, 12.273], [4.382, 6.175, 8.14], [0.307, 8.926, 6.142], [2.952, 1.602, 7.617], [2.737, 9.423, 16.464], [7.192, 9.583, 12.969], [7.302, 3.212, 17.388], [6.511, 6.848, 17.728], [5.263, 8.869, 7.784], [0.444, 3.71, 11.529], [6.312, 9.854, 11.671], [6.665, 4.502, 8.932], [3.091, 8.259, 11.169], [1.797, 2.926, 9.345], [0.81, 10.486, 6.246], [1.321, 9.901, 15.829], [8.231, 9.89, 6.379], [9.509, 0.58, 11.98], [5.138, 9.601, 14.86], [2.974, 9.568, 12.144], [9.039, 4.014, 19.046], [0.596, 0.721, 8.632], [8.677, 5.202, 15.636], [1.459, 3.313, 13.962], [3.448, 6.298, 5.771], [4.139, 8.991, 5.481], [10.2, 7.866, 12.48], [2.009, 0.224, 11.537], [4.162, 4.458, 10.273], [2.056, 1.378, 8.95], [1.62, 8.185, 10.535], [9.507, 8.093, 9.948], [8.767, 10.063, 13.047], [6.628, 6.772, 10.36], [0.816, 4.668, 16.39], [10.186, 4.762, 10.513], [5.032, 8.079, 14.16], [1.498, 8.148, 5.351], [10.365, 4.466, 8.939], [0.8, 2.617, 12.69], [6.758, 9.815, 5.72], [2.825, 8.132, 7.562], [5.454, 3.714, 9.762], [8.307, 6.558, 8.232], [2.994, 7.885, 5.954], [4.098, 8.38, 9.906], [2.724, 0.5, 10.094], [5.69, 3.553, 12.703], [8.932, 0.849, 6.771], [7.447, 7.946, 13.091], [9.318, 9.075, 5.453], [3.603, 5.219, 7.032], [0.397, 2.699, 7.023], [4.455, 2.186, 7.418], [5.073, 0.924, 6.581], [6.048, 2.958, 11.145], [0.605, 6.036, 10.87], [5.297, 2.321, 8.817], [10.45, 8.149, 7.561], [1.056, 3.74, 8.132], [3.788, 6.99, 11.878], [9.045, 8.014, 8.39], [8.076, 9.159, 7.812], [2.088, 5.291, 22.522], [7.605, 0.427, 17.465], [9.084, 5.29, 22.518], [9.378, 8.091, 14.322], [0.764, 8.578, 14.972], [7.325, 8.998, 17.687], [8.898, 5.57, 17.211], [3.41, 2.203, 14.754], [9.077, 2.481, 22.578], [2.083, 0.04, 22.528], [0.335, 1.332, 22.156], [0.339, 0.078, 20.572], [0.391, 2.761, 15.8], [9.091, 9.17, 21.058], [9.089, 0.042, 22.529], [0.334, 2.805, 20.769], [3.836, 6.58, 22.154], [9.971, 1.793, 12.985], [8.946, 8.807, 18.908], [5.586, 7.73, 22.581], [7.214, 5.059, 18.436], [5.582, 0.04, 22.514], [5.618, 6.87, 15.916], [7.344, 0.073, 20.572], [2.087, 3.918, 21.05], [7.006, 5.35, 15.45], [2.379, 2.713, 16.398], [8.108, 8.371, 15.896], [5.853, 7.047, 12.155], [5.623, 9.232, 18.906], [9.082, 3.916, 21.052], [7.322, 5.327, 20.572], [3.805, 3.224, 17.834], [3.899, 9.92, 18.176], [3.921, 6.145, 16.27], [5.579, 3.92, 21.054], [2.088, 2.482, 22.578], [0.213, 9.938, 17.022], [2.086, 7.732, 22.58], [0.422, 10.406, 11.477], [2.196, 9.206, 18.996], [2.074, 3.998, 18.807], [7.341, 8.051, 20.769], [9.038, 3.658, 15.264], [5.581, 5.288, 22.532], [10.062, 2.177, 17.472], [3.824, 0.071, 20.566], [9.545, 6.201, 14.701], [5.587, 9.162, 21.051], [5.579, 2.48, 22.578], [1.302, 0.841, 15.066], [3.837, 8.047, 20.761], [4.773, 3.053, 15.938], [3.831, 1.331, 22.148], [0.325, 4.939, 18.311], [3.833, 2.795, 20.753], [5.442, 4.139, 18.818], [7.335, 6.58, 22.156], [0.339, 8.051, 20.759], [0.341, 5.328, 20.567], [7.329, 2.8, 20.759], [0.381, 8.644, 18.448], [0.339, 6.584, 22.15], [2.088, 9.168, 21.052], [3.84, 5.324, 20.57], [8.353, 1.945, 18.373], [4.064, 1.333, 18.092], [4.089, 3.379, 13.074], [7.332, 1.334, 22.15], [9.091, 7.73, 22.581], [8.555, 1.043, 10.828], [5.867, 5.2, 12.67], [6.609, 2.724, 13.653], [6.557, 10.188, 14.312], [1.869, 6.494, 15.629], [6.752, 3.187, 15.496], [5.362, 9.073, 16.42], [6.676, 1.064, 10.804], [2.783, 4.975, 12.122], [2.202, 5.946, 13.739], [4.135, 0.345, 14.644]]}, "notes_on_the_results": {"known_limit": "Where our DFT code holds a lanthanide's 4f shell in the core, it uses pslibrary's PAW files with an added f projector. That projector was set by agreement with VASP, so a repeat in VASP isn't wholly independent. "}, "run_times": ["melt and quench of 2 cells with the learned potential PET-MAD, 64 runs (153 atoms): 1,889 to 3,567 s each on 4 vCPUs (AMD EPYC, Intel Xeon).", "r²SCAN relaxation in our DFT code, 128 runs (153 atoms): 100 to 646 s each on 16 vCPUs (AMD EPYC, Intel Xeon).", "HSE06 single point in our DFT code, 4 runs (153 atoms): 414 to 759 s each on 16 vCPUs (AMD EPYC)."]}